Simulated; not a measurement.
{"material": "amorphous Ge₄₃Si₂₇Te₃₀", "family": "selector and phase-change alloys", "design": {"base": "Ge", "second": "Te", "second_percent": 30, "third": "Si", "third_percent": 27, "fourth": null, "fourth_percent": 0}, "nominal_atomic_percent": {"Ge": 43.0, "Si": 27.0, "Te": 30.0}, "method": "One cell of this glass, which learned potentials quenched from the melt and DFT then relaxed. One cell's values scatter about the glass's. The melts were cooled under a load, which was chosen to bring six trial glasses near their measured densities. So fast a quench leaves more disorder than a real glass has, and the composition may really crystallise or unmix. VASP then calculated the cells in r²SCAN+rVV10 at one k-point, without spin. A cell counts as relaxed if no force is over 0.15 eV/Å. A learned potential proposes how the ions follow a strain or a field, and directions in which it slides are pinned. That can leave one cell's modulus a fifth too high. The moduli are Voigt's averages, an upper bound. Neighbours are counted within 0.4 Å of the sum of their covalent radii but not across four-membered rings, and their means are over the atoms. The mean bond length averages each kind of bond's median. The formation energy is from the elements' crystals and molecules, whose runs had their own cutoff and k-meshes, with no correction. The electrons' responses are plain r²SCAN's. The spectrum is of independent electrons on a finer mesh, with the empty bands raised by HSE06's shift. Tauc's line is fitted where α is 100,000 to 400,000 per cm. The index is at 1550 nm, from that spectrum alone. The index leaves out the defects' absorption, below the Tauc gap or under 0.25 eV in r²SCAN. A nearly gapless cell's index can be a fifth from the others'.", "check_against_measurements": {"summary": "Against measurements on chalcogenide films and glasses, this method's mean error, and its root-mean-square error in a change, were: density 3% low and 4% (32 cases, and 1 with no value); Young's modulus 14% low and 20% (32 cases); index 7% high and 11% (18 cases); dielectric constant κ 4% high and 24% (8 cases, and 2 with no value); Tauc gap 22% low and 29% (27 cases). Over amorphous materials of all sorts, they were 1% high and 2% for 50 bond lengths, and 1% high and 13% for 53 coordination numbers. Between like materials the Tauc gap did no better than predicting no change. There were too few cases to judge dielectric constant κ. No formation energy or thermal conductivity was compared.", "properties": {"density": {"bar": "met", "least_change_taken_as_resolved": "10%"}, "Young's modulus": {"bar": "missed, with an error in a change of 20%, against a bar of 13% and 44% for predicting no change", "least_change_taken_as_resolved": "22%"}, "refractive index": {"bar": "missed, with an error in a change of 11%, against a bar of 3.5% and 22% for predicting no change", "least_change_taken_as_resolved": "13%"}, "mean bond length": {"bar": "missed, with an error in a change of 2.7% among films, against a bar of 2% and 22% for predicting no change", "least_change_taken_as_resolved": "4%"}, "mean coordination number": {"bar": "missed, with an error in a change of 13% (15% among films), against a bar of 10% and 69% for predicting no change", "least_change_taken_as_resolved": "17%"}}, "failed": {"Tauc gap, between like materials": "an error in a change of 29%, against a bar of 9% and 24% for predicting no change"}}, "atoms_in_the_cell": {"Ge": 43, "Si": 27, "Te": 30}, "density_g_per_cm3": 4.786, "youngs_modulus_gpa": 53.905, "mean_coordination": 3.4, "mean_bond_length_angstrom": 2.513, "formation_energy_ev_per_atom": 0.108, "refractive_index": 4.333, "tauc_gap_ev": 0.59, "bulk_modulus_gpa": 34.241, "shear_modulus_gpa": 21.778, "hse06_gap_between_levels_at_gamma_ev": 0.382, "failures": ["It gave no response to a field. Its gap in r²SCAN is under 0.25 eV, which is too narrow for a finite field."], "structure_from_the_learned_potential": {"cubic_cell_side_angstrom": 13.905, "positions_angstrom": {"Ge": [[9.446, 9.056, 2.492], [12.166, 10.687, 11.553], [6.708, 0.086, 11.07], [4.173, 0.812, 1.291], [8.391, 6.741, 9.42], [7.22, 9.778, 6.597], [11.115, 9.634, 9.49], [9.5, 2.803, 3.48], [3.018, 9.184, 13.065], [7.225, 1.83, 3.263], [0.776, 5.757, 13.056], [13.68, 4.546, 1.495], [1.67, 8.738, 10.969], [10.087, 6.19, 7.619], [3.085, 13.482, 4.722], [0.101, 3.364, 4.815], [2.76, 10.927, 0.897], [8.782, 9.131, 10.096], [7.257, 12.684, 9.007], [2.205, 0.584, 6.761], [2.841, 2.252, 10.002], [7.014, 10.276, 8.931], [0.573, 10.437, 8.003], [8.217, 7.39, 13.436], [7.943, 9.609, 12.378], [1.791, 7.567, 3.073], [10.653, 2.266, 5.613], [10.68, 3.812, 7.55], [5.386, 9.716, 12.205], [11.94, 7.509, 8.471], [13.61, 8.304, 6.863], [9.313, 0.46, 6.468], [10.674, 13.199, 2.84], [8.776, 13.747, 12.418], [9.392, 10.69, 5.847], [9.686, 6.757, 1.403], [9.265, 6.874, 5.399], [6.736, 11.899, 1.706], [7.323, 1.808, 7.108], [8.439, 11.699, 13.797], [10.758, 1.574, 1.769], [9.762, 5.297, 3.49], [10.92, 3.565, 11.922]], "Si": [[7.083, 13.331, 3.683], [13.537, 11.457, 4.87], [1.988, 11.296, 4.632], [9.583, 13.058, 8.5], [13.734, 0.389, 7.116], [5.387, 13.04, 5.299], [5.319, 10.753, 5.627], [2.818, 9.811, 3.001], [10.829, 11.258, 7.707], [7.011, 7.429, 6.067], [0.714, 4.34, 6.912], [4.609, 12.446, 0.739], [2.45, 0.997, 2.909], [9.11, 12.772, 4.667], [6.995, 9.619, 2.424], [12.806, 1.315, 5.179], [13.036, 2.168, 1.194], [12.744, 9.219, 4.685], [5.837, 13.856, 7.489], [12.912, 3.88, 8.461], [0.4, 0.302, 1.976], [13.004, 12.053, 7.055], [4.27, 3.52, 12.618], [6.334, 1.825, 1.027], [12.915, 13.376, 3.657], [5.049, 9.421, 3.77], [10.395, 8.915, 4.674]], "Te": [[2.692, 1.662, 13.217], [6.282, 6.056, 8.031], [2.972, 10.118, 6.696], [5.624, 4.254, 0.67], [13.558, 8.327, 12.672], [7.91, 5.47, 11.695], [13.354, 8.637, 2.294], [10.789, 13.465, 10.737], [5.622, 2.589, 10.621], [2.939, 3.12, 7.318], [6.243, 3.271, 5.224], [9.207, 2.18, 13.601], [13.549, 1.575, 9.343], [1.723, 6.632, 6.787], [2.771, 6.942, 0.607], [3.59, 13.518, 8.758], [10.704, 11.081, 1.153], [12.986, 5.754, 10.166], [11.518, 5.416, 13.894], [6.131, 7.72, 1.024], [13.132, 2.172, 12.598], [0.745, 11.29, 10.495], [5.02, 7.021, 4.59], [0.67, 12.388, 0.208], [8.776, 2.857, 9.114], [4.797, 12.412, 12.093], [4.818, 9.189, 9.716], [3.047, 5.121, 11.137], [2.293, 3.494, 3.358], [12.494, 5.359, 3.881]]}}, "structure_relaxed_by_dft": {"cubic_cell_side_angstrom": 13.881, "positions_angstrom": {"Ge": [[9.352, 9.071, 2.581], [12.141, 10.659, 11.467], [6.501, 0.254, 11.17], [4.158, 0.865, 1.168], [8.43, 6.739, 9.489], [7.192, 9.787, 6.665], [11.085, 9.6, 9.433], [9.456, 2.881, 3.401], [3.016, 9.111, 13.127], [7.192, 1.879, 3.227], [0.817, 5.729, 12.976], [13.463, 4.491, 1.163], [1.551, 8.607, 11.106], [10.039, 6.189, 7.623], [3.052, 13.446, 4.675], [0.055, 3.426, 4.689], [2.789, 10.844, 1.011], [8.764, 9.133, 10.143], [7.174, 12.701, 9.148], [2.138, 0.578, 6.726], [2.924, 2.54, 9.855], [6.961, 10.27, 9.006], [0.496, 10.463, 8.078], [8.467, 7.375, 13.557], [7.983, 9.515, 12.456], [1.75, 7.447, 3.174], [10.556, 2.305, 5.579], [10.636, 3.822, 7.542], [5.406, 9.544, 12.332], [11.923, 7.477, 8.455], [13.581, 8.323, 6.868], [9.239, 0.471, 6.483], [10.625, 13.24, 2.847], [8.688, 13.539, 12.27], [9.353, 10.702, 5.855], [10.32, 7.064, 1.324], [9.291, 6.807, 5.363], [6.705, 11.893, 1.655], [7.286, 1.85, 7.164], [8.44, 11.637, 13.772], [10.745, 1.617, 1.732], [9.731, 5.405, 3.278], [11.13, 2.853, 11.69]], "Si": [[7.067, 13.355, 3.633], [13.481, 11.448, 4.907], [1.963, 11.235, 4.695], [9.502, 13.027, 8.515], [13.64, 0.455, 7.119], [5.364, 13.079, 5.271], [5.317, 10.798, 5.638], [2.778, 9.706, 3.098], [10.775, 11.256, 7.696], [7.066, 7.446, 6.087], [0.663, 4.418, 6.793], [4.564, 12.426, 0.699], [2.462, 1.014, 2.858], [9.068, 12.78, 4.661], [6.929, 9.625, 2.435], [12.736, 1.385, 5.16], [13.052, 2.048, 1.099], [12.682, 9.221, 4.713], [5.834, 13.849, 7.496], [12.883, 3.959, 8.398], [0.414, 0.255, 2.031], [12.945, 12.087, 7.08], [4.358, 3.771, 12.42], [6.358, 1.805, 0.971], [12.861, 13.378, 3.696], [5.032, 9.41, 3.822], [10.349, 8.897, 4.733]], "Te": [[2.784, 1.854, 13.026], [6.344, 6.039, 8.045], [3.01, 10.241, 6.84], [5.736, 4.26, 0.603], [13.324, 8.169, 12.766], [8.059, 5.488, 11.757], [13.373, 8.664, 2.326], [10.812, 13.303, 10.704], [5.538, 3.254, 10.232], [2.875, 3.137, 7.082], [6.334, 3.374, 5.282], [9.225, 1.988, 13.444], [13.495, 1.666, 9.324], [1.756, 6.695, 6.805], [2.751, 6.903, 0.703], [3.594, 13.71, 8.803], [10.649, 11.069, 1.247], [12.912, 5.748, 10.199], [11.25, 4.85, 13.561], [6.24, 7.608, 1.055], [13.081, 1.243, 12.636], [0.8, 11.262, 10.539], [5.007, 7.037, 4.694], [0.648, 12.222, 0.35], [8.844, 2.753, 9.196], [4.761, 12.168, 12.069], [4.834, 9.019, 9.829], [3.006, 5.522, 11.157], [2.293, 3.504, 3.303], [12.443, 5.383, 3.718]]}}, "run_times": ["melt and quench on a learned NEP in LAMMPS, and an anneal on PET-MAD-S 1.6, 6 runs (100 atoms): 1,235 to 1,450 s each on 4 vCPUs (AMD EPYC).", "r²SCAN+rVV10 relaxation in VASP, 6 runs (100 atoms): 459 to 1,495 s each on 16 vCPUs (AMD EPYC).", "r²SCAN response to a field in VASP, with no result: 116 s on 16 vCPUs (AMD EPYC).", "r²SCAN+rVV10 elastic constants in VASP, 6 runs (100 atoms): 616 to 2,011 s each on 16 vCPUs (AMD EPYC, Intel Xeon).", "HSE06 levels in VASP, 4 runs (100 atoms): 132 to 181 s each on 16 vCPUs (AMD EPYC, Intel Xeon).", "r²SCAN optical spectrum in VASP, 4 runs (100 atoms): 396 to 774 s each on 16 vCPUs (AMD EPYC, Intel Xeon).", "r²SCAN response to a field in VASP, 3 runs (100 atoms): 967 to 3,186 s each on 16 vCPUs (AMD EPYC, Intel Xeon).", "r²SCAN+rVV10 force constants in VASP, 3 runs (100 atoms): 424 to 649 s each on 16 vCPUs (AMD EPYC, Intel Xeon)."]}